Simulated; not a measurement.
{"material": "amorphous SiO₂/largely crystalline HfO₂ with an oxide layer of 75% Ge and 25% B", "family": "dipole layers between amorphous silica and largely crystalline hafnia", "design": {"dopant": "Ge", "codopant": "B", "share": 25}, "added_cations_1e14_per_cm2": {"B": 1.81, "Ge": 5.44}, "method": "Learned potentials made this structure. NEP89 quenched the two films, and PET-MAD relaxed them, and then, with every mass set to 25 u, melted the middle of the stack at 5000 K, held it at 3200 K for 4.5 ps, cooled it to 1400 K in 9 ps and then to 100 K, and relaxed it. r²SCAN at 500 eV (PAW, Γ point, dipole correction) then relaxed it for up to 12 steps, towards 0.12 eV/Å. Atoms tagged 0 stayed where the potentials put them, and those tagged 2 moved as one body. The undoped stacks' and crystalline oxides' values were calculated beforehand in the DFT code, with the same PAW files. A threshold shift is the vacuum step of a blank, which is the same stack with a layer of HfO₂, less this stack's.", "check_against_measurements": "This method missed its check: for six elements, differences between mean shifts were 0.32 V off, where 0.25 was allowed and predicting no change gives 0.44. That supports a large change's direction, and not its size. The other quantities are unchecked. No measured shift was compared for B. No measured shift was compared for Ge.", "limits": "There is no silicon channel, gate metal or fixed charge, and the layer was put at the interface by hand. The potentials have no explicit long-range electrostatics. PET-MAD's energies favour large dipoles more than r²SCAN's do, so it probably exaggerates differences between layers. The slab's free faces can set its gap. The melt's height is fixed by an assumed volume for each oxide, which the added thickness mostly repeats.", "note": "This is one small glass. Its step scatters from glass to glass by 0.6 to 1.2 V, depending on the layer, so only the mean of many is a prediction. A state's shares are as the DFT code divides it among the atoms, and another division would give other shares.", "zero_of_the_shifts": "The blank only adds HfO₂ to HfO₂, which should shift nothing, yet its vacuum step lies 0.26 ± 0.05 V from that of the stack with no layer, for an unknown cause. So the zero of these shifts is unsure by about that much, and those from the blank were mostly more negative than the measured ones. This layer's mean shift is negative from the blank and positive from the stack with no layer, so the calculation doesn't show which way it moves a threshold.", "threshold_shift_of_all_cells_V": {"mean": -0.161, "standard_error": 0.087, "cells": 124, "mean_from_the_stack_with_no_layer": 0.099}, "r2SCAN": {"vacuum_step_hafnia_less_silica_eV": -1.305, "slab_gap_eV": 4.43, "highest_filled_state_shares": {"O": 0.96, "Si": 0.0, "Hf": 0.04, "B": 0.0, "Ge": 0.0}, "lowest_empty_state_shares": {"O": 0.49, "Si": 0.01, "Hf": 0.43, "B": 0.0, "Ge": 0.07}, "threshold_shift_V": -0.335, "largest_force_left_eV_per_angstrom": 0.118, "dopants": {"B": {"effective_coordination_number": 3.42, "oxygen_bond_angstrom": 1.427, "share_of_its_oxygens_on_Si": 0.14, "share_of_its_oxygens_on_Hf": 0.71}, "Ge": {"effective_coordination_number": 4.1, "oxygen_bond_angstrom": 1.762, "share_of_its_oxygens_on_Si": 0.3, "share_of_its_oxygens_on_Hf": 0.65}}, "Si_O_Si_bridges": 43, "oxygens_on_one_Si": 10, "O_O_bonds": 0}, "HSE06_on_that_structure": {"vacuum_step_hafnia_less_silica_eV": -1.403, "slab_gap_eV": 5.511}, "structure_from_the_learned_potentials": {"cell_angstrom": [10.5, 10.5, 29.0], "elements": "O O Si O Si O Si O O O O Si O Si O O Si O O O O O O Si O O O O Si O O O Si Si Si O O Si O O Si O Si O O Si Si O O Si O Si Si O Si Si O O O O O O O O O O O Si O O Si Si O O Hf Hf O O O Hf Hf O O O O Hf Hf O Hf O Hf Hf O O O O O O O Hf Hf O O O O O O O O O Hf Hf O O O Hf Hf O O Hf O Hf O O O O Hf O Hf Hf O Hf Hf O O O O O Hf O Hf O O O O B O O O O O O O O O O B Ge Ge Ge O Ge Ge O O O Ge", "tags": "00001100111011010101000000110000100001011011001110101111010001100100101011122122111212212221211121221111211112211212122221222111222112221212122111111111111111111111111", "positions_angstrom": [[2.664, 7.051, 7.511], [5.564, 3.476, 7.983], [6.219, 0.589, 7.013], [2.446, 10.055, 8.923], [0.703, 3.912, 14.446], [6.387, 0.348, 10.438], [6.163, 3.412, 6.482], [1.375, 8.033, 5.478], [8.274, 9.356, 11.384], [6.672, 6.534, 10.066], [10.328, 7.568, 12.222], [8.824, 4.387, 7.3], [3.758, 6.521, 14.863], [5.898, 3.192, 11.329], [7.292, 1.156, 8.125], [0.461, 5.397, 10.896], [5.41, 6.345, 5.989], [4.094, 7.053, 9.881], [6.736, 7.254, 5.679], [0.241, 9.847, 10.272], [0.376, 8.959, 7.73], [8.032, 5.595, 7.98], [9.531, 3.603, 8.54], [0.558, 3.048, 8.562], [3.46, 4.846, 8.561], [6.916, 9.828, 6.278], [1.982, 4.063, 15.379], [7.022, 2.806, 10.23], [0.179, 8.973, 6.132], [4.008, 6.889, 5.295], [3.392, 2.081, 8.583], [5.607, 4.732, 5.665], [0.457, 3.9, 11.434], [7.649, 8.38, 6.47], [3.836, 6.4, 8.438], [9.908, 4.815, 6.16], [5.872, 1.86, 6.016], [9.497, 10.385, 11.082], [5.21, 6.528, 7.587], [1.288, 7.662, 9.879], [6.313, 1.307, 13.642], [7.77, 8.082, 8.081], [5.371, 7.074, 10.89], [9.242, 7.013, 9.9], [9.162, 8.438, 5.832], [3.307, 0.58, 7.96], [7.901, 6.796, 9.052], [7.832, 1.926, 13.798], [9.531, 3.268, 11.932], [0.934, 4.253, 6.054], [4.572, 3.5, 10.443], [4.21, 3.451, 8.846], [7.41, 1.36, 9.698], [6.483, 10.294, 13.085], [1.137, 9.118, 9.15], [6.697, 9.746, 11.58], [0.987, 2.714, 5.432], [6.646, 4.365, 12.107], [1.383, 4.032, 7.584], [1.86, 5.415, 5.421], [4.829, 0.07, 7.709], [1.009, 3.032, 10.146], [8.922, 1.083, 10.167], [2.594, 0.757, 6.505], [7.766, 3.491, 6.501], [5.505, 2.1, 12.48], [0.278, 0.039, 5.625], [2.464, 6.873, 5.891], [5.661, 8.592, 11.295], [0.528, 1.597, 7.814], [0.102, 6.954, 10.754], [1.073, 1.298, 6.284], [10.314, 3.518, 20.093], [1.227, 3.969, 12.894], [8.685, 5.264, 19.392], [2.522, 8.761, 23.285], [1.051, 8.764, 21.891], [0.986, 2.261, 17.601], [9.022, 8.772, 21.684], [2.524, 1.759, 23.284], [8.832, 8.72, 19.633], [7.413, 2.803, 16.342], [7.636, 3.445, 20.03], [1.376, 0.012, 23.705], [7.404, 6.098, 14.048], [2.523, 5.257, 23.282], [10.44, 3.51, 22.169], [4.491, 3.257, 16.96], [7.776, 5.263, 23.269], [3.821, 7.01, 23.654], [5.186, 7.012, 22.179], [0.76, 0.291, 18.289], [3.82, 0.01, 23.66], [5.109, 3.645, 19.995], [4.192, 5.729, 17.751], [10.279, 8.956, 18.185], [9.023, 1.762, 21.687], [5.616, 1.286, 15.095], [1.054, 5.26, 21.886], [5.184, 0.011, 22.181], [3.332, 5.459, 19.548], [7.56, 7.169, 19.373], [7.558, 10.232, 19.631], [1.51, 5.185, 18.44], [3.768, 8.765, 21.699], [9.492, 4.018, 17.936], [10.075, 6.906, 20.002], [2.661, 3.306, 19.533], [2.496, 0.212, 19.415], [6.298, 8.763, 21.885], [5.187, 3.511, 22.178], [9.312, 2.752, 16.529], [2.048, 10.058, 16.967], [6.3, 1.76, 21.892], [4.512, 8.636, 17.852], [10.441, 7.012, 22.167], [3.614, 8.912, 19.674], [9.073, 7.015, 23.637], [6.63, 0.01, 23.703], [7.775, 8.763, 23.27], [9.026, 5.264, 21.684], [5.952, 6.812, 18.106], [1.376, 3.512, 23.705], [9.071, 0.014, 23.647], [3.772, 1.758, 21.698], [9.435, 6.383, 17.481], [8.375, 1.484, 19.654], [6.7, 4.883, 18.549], [7.778, 1.76, 23.275], [10.438, 0.014, 22.172], [3.82, 3.507, 23.654], [0.699, 7.099, 18.062], [4.144, 1.743, 19.394], [6.3, 5.263, 21.884], [6.631, 3.515, 23.7], [1.378, 7.009, 23.7], [2.31, 7.342, 19.463], [9.071, 3.513, 23.64], [8.672, 6.437, 15.502], [3.772, 5.258, 21.698], [3.774, 4.791, 15.85], [1.054, 1.763, 21.89], [6.632, 7.014, 23.698], [5.167, 4.374, 14.522], [1.584, 8.06, 13.675], [0.25, 7.77, 13.518], [10.014, 0.495, 12.51], [9.912, 4.703, 15.097], [10.136, 0.17, 20.067], [1.72, 7.358, 16.433], [4.571, 0.802, 17.426], [9.228, 1.189, 17.818], [6.266, 2.216, 18.587], [7.023, 7.084, 16.54], [4.996, 6.344, 12.276], [9.869, 7.675, 14.558], [6.413, 3.618, 19.261], [5.782, 2.144, 16.672], [2.661, 7.827, 15.029], [5.997, 5.38, 13.364], [4.81, 7.023, 20.008], [3.774, 9.882, 16.738], [9.404, 1.997, 13.114], [10.428, 2.375, 14.576], [3.773, 9.227, 15.137], [4.911, 0.018, 20.118], [1.006, 3.534, 18.805]]}, "structure_after_r2SCAN": {"cell_angstrom": [10.5, 10.5, 29.0], "elements": "O O Si O Si O Si O O O O Si O Si O O Si O O O O O O Si O O O O Si O O O Si Si Si O O Si O O Si O Si O O Si Si O O Si O Si Si O Si Si O O O O O O O O O O O Si O O Si Si O O Hf Hf O O O Hf Hf O O O O Hf Hf O Hf O Hf Hf O O O O O O O Hf Hf O O O O O O O O O Hf Hf O O O Hf Hf O O Hf O Hf O O O O Hf O Hf Hf O Hf Hf O O O O O Hf O Hf O O O O B O O O O O O O O O O B Ge Ge Ge O Ge Ge O O O Ge", "tags": "00001100111011010101000000110000100001011011001110101111010001100100101011122122111212212221211121221111211112211212122221222111222112221212122111111111111111111111111", "positions_angstrom": [[2.664, 7.051, 7.511], [5.564, 3.476, 7.983], [6.219, 0.589, 7.013], [2.446, 10.055, 8.923], [0.775, 4.161, 14.287], [6.452, 0.344, 10.459], [6.163, 3.412, 6.482], [1.375, 8.033, 5.478], [8.339, 9.371, 11.447], [6.672, 6.564, 10.044], [10.466, 7.431, 12.16], [8.824, 4.387, 7.3], [3.744, 6.934, 14.667], [5.975, 3.253, 11.28], [7.292, 1.156, 8.125], [0.425, 5.353, 10.624], [5.41, 6.345, 5.989], [4.103, 7.123, 9.848], [6.736, 7.254, 5.679], [0.27, 9.799, 10.289], [0.376, 8.959, 7.73], [8.032, 5.595, 7.98], [9.531, 3.603, 8.54], [0.558, 3.048, 8.562], [3.46, 4.846, 8.561], [6.916, 9.828, 6.278], [2.036, 4.457, 15.193], [7.081, 2.822, 10.187], [0.179, 8.973, 6.132], [4.008, 6.889, 5.295], [3.392, 2.081, 8.583], [5.607, 4.732, 5.665], [0.487, 3.931, 11.318], [7.649, 8.38, 6.47], [3.836, 6.4, 8.438], [9.908, 4.815, 6.16], [5.872, 1.86, 6.016], [9.55, 10.394, 11.086], [5.21, 6.528, 7.587], [1.33, 7.637, 9.803], [6.44, 1.4, 13.608], [7.77, 8.082, 8.081], [5.38, 7.129, 10.852], [9.235, 7.082, 9.887], [9.162, 8.438, 5.832], [3.307, 0.58, 7.96], [7.909, 6.803, 9.041], [7.992, 1.95, 13.817], [9.583, 3.288, 11.854], [0.934, 4.253, 6.054], [4.619, 3.519, 10.432], [4.21, 3.451, 8.846], [7.452, 1.357, 9.692], [6.57, 10.363, 13.116], [1.152, 9.11, 9.134], [6.761, 9.766, 11.623], [0.987, 2.714, 5.432], [6.741, 4.412, 12.07], [1.383, 4.032, 7.584], [1.86, 5.415, 5.421], [4.829, 0.07, 7.709], [1.067, 2.983, 10.115], [8.966, 1.07, 10.154], [2.594, 0.757, 6.505], [7.766, 3.491, 6.501], [5.642, 2.158, 12.431], [0.278, 0.039, 5.625], [2.464, 6.873, 5.891], [5.718, 8.607, 11.366], [0.528, 1.597, 7.814], [0.137, 6.925, 10.647], [1.073, 1.298, 6.284], [10.403, 4.371, 19.7], [1.279, 4.155, 12.735], [8.753, 5.926, 19.067], [2.629, 9.496, 22.922], [1.158, 9.499, 21.529], [1.0, 2.943, 17.374], [9.129, 9.507, 21.322], [2.631, 2.494, 22.922], [8.923, 9.478, 19.28], [7.228, 3.481, 15.864], [7.676, 4.176, 19.819], [1.483, 0.748, 23.343], [7.476, 6.243, 13.923], [2.63, 5.992, 22.92], [10.546, 4.246, 21.806], [4.382, 3.666, 16.919], [7.883, 5.998, 22.906], [3.928, 7.745, 23.292], [5.293, 7.747, 21.816], [0.842, 0.94, 17.848], [3.927, 0.746, 23.297], [5.196, 4.335, 19.646], [4.336, 6.328, 17.451], [10.365, 9.599, 17.802], [9.13, 2.497, 21.324], [5.674, 1.534, 15.018], [1.162, 5.995, 21.523], [5.291, 0.746, 21.819], [3.454, 6.177, 19.237], [7.671, 7.922, 18.98], [7.685, 11.014, 19.346], [1.674, 5.819, 18.021], [3.875, 9.5, 21.336], [9.112, 4.438, 17.647], [10.179, 7.652, 19.665], [2.762, 4.005, 19.319], [2.565, 0.858, 19.026], [6.405, 9.498, 21.523], [5.294, 4.246, 21.816], [9.123, 3.295, 16.156], [2.212, 10.861, 16.514], [6.407, 2.495, 21.53], [4.591, 9.23, 17.482], [10.548, 7.747, 21.805], [3.722, 9.644, 19.31], [9.18, 7.75, 23.274], [6.737, 0.745, 23.341], [7.882, 9.498, 22.908], [9.133, 5.999, 21.321], [6.05, 7.506, 17.768], [1.483, 4.247, 23.343], [9.178, 0.75, 23.285], [3.879, 2.494, 21.336], [9.6, 6.816, 17.233], [8.495, 2.263, 19.243], [6.773, 5.594, 18.267], [7.885, 2.496, 22.912], [10.545, 0.75, 21.809], [3.927, 4.242, 23.292], [0.796, 7.752, 17.799], [4.222, 2.453, 19.026], [6.407, 5.998, 21.522], [6.738, 4.25, 23.337], [1.485, 7.744, 23.338], [2.419, 8.012, 19.146], [9.178, 4.248, 23.277], [8.74, 6.83, 15.312], [3.879, 5.993, 21.336], [3.768, 5.257, 15.71], [1.161, 2.498, 21.527], [6.739, 7.749, 23.336], [5.141, 4.641, 14.471], [1.659, 8.463, 13.413], [0.375, 7.984, 13.345], [10.122, 0.533, 12.484], [9.959, 4.966, 14.884], [10.273, 0.914, 19.67], [1.858, 8.103, 16.216], [4.756, 1.291, 17.239], [9.259, 1.703, 17.36], [6.447, 2.903, 18.283], [7.182, 7.707, 16.213], [4.994, 6.326, 12.186], [9.99, 8.005, 14.386], [6.51, 4.328, 18.977], [5.779, 2.672, 16.45], [2.772, 8.347, 14.757], [6.083, 5.479, 13.273], [4.927, 7.728, 19.658], [3.916, 10.503, 16.34], [9.545, 2.048, 13.068], [10.548, 2.614, 14.462], [3.907, 9.72, 14.78], [4.993, 0.72, 19.77], [1.191, 4.201, 18.53]]}, "run_times": ["melt and quench of 2 cells with the learned potential PET-MAD, 64 runs (167 atoms): 2,628 to 5,734 s each on 4 vCPUs (AMD EPYC, Intel Xeon).", "r²SCAN relaxation, 127 runs (167 atoms): 89 to 947 s each on 16 vCPUs (AMD EPYC, Intel Xeon).", "HSE06 single point, 4 runs (167 atoms): 550 to 1,149 s each on 16 vCPUs (AMD EPYC, Intel Xeon)."]}